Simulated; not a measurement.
{"formula": "LiTaRuSi", "space_group": "F-43m", "property": "relaxed structure and formation energy", "method": {"name": "r²SCAN", "program": "dft", "known_error": "On alloys and other crystals with few anions or none in our tests, it missed measured formation enthalpies by 0.05 eV per atom and volumes by 1.5% on average. Its competing phases and elements may have used any of our builds. Put on one zero, their energies agreed within 0.13 meV per atom in nine of ten, but about one magnetic run in fifty ended in another state."}, "notes": ["A learned potential took the relaxation's first steps, and DFT finished it. No distortion of lower symmetry was looked for, except any that an order of spins or orbitals brings, so the crystal may be unstable against one.", "The values with spin–orbit coupling rest on a further run, with no atom moved. All the others leave it out.", "The hull is built from a list of measured and predicted phases of these elements, in the same method. Most of those were relaxed by a learned potential and then loosely by DFT, which in a few left the potential's cell as it was.", "In our tests the cohesive energies of 22 transition metals missed by 0.4 eV per atom on average, and a compound carries its elements' errors in proportion.", "The formation energy is relative to bcc Li, bcc Ta, hcp Ru and diamond Si.", "Our list of phases has no other structure of this formula, so none was compared.", "In an intermetallic compound, boride, carbide or silicide of a transition metal, the gap in r²SCAN can be too wide as well as too narrow."], "structure": {"cell": {"a": 6.008}, "sites": [["Li", "4a", 0, 0, 0], ["Ta", "4c", 0.25, 0.25, 0.25], ["Ru", "4b", 0.5, 0.5, 0.5], ["Si", "4d", 0.75, 0.75, 0.75]], "relaxed_in": "r²SCAN", "before_relaxation": {"source": "a calculated one from the Open Quantum Materials Database", "space_group": "F-43m", "cell": {"a": 6.035}, "sites": [["Li", "4a", 0, 0, 0], ["Ta", "4c", 0.25, 0.25, 0.25], ["Ru", "4b", 0.5, 0.5, 0.5], ["Si", "4d", 0.75, 0.75, 0.75]]}}, "values": {"formation_energy_eV_per_atom": -0.543, "energy_above_hull_meV_per_atom": 0, "cohesive_energy_eV_per_atom": 5.67, "band_gap_eV": 0.74, "gap_is_direct": false, "least_direct_gap_eV": 1.86, "density_g_per_cm3": 9.71, "volume_Å3_per_atom": 13.55, "magnetic_order": "none", "formation_energy_with_spin_orbit_eV_per_atom": -0.542, "band_gap_with_spin_orbit_eV": 0.72, "least_direct_gap_with_spin_orbit_eV": 1.68, "dimensions_of_bonding": 3, "is_polar": false, "nearest_neighbours_Å": {"Li–Ta": 2.6, "Ru–Si": 2.6, "Ta–Ru": 2.6}, "neighbours": {"Li": "4 Ta at 2.60 Å, 4 Si at 2.60 Å and 6 Ru at 3.00 Å", "Ta": "4 Ru at 2.60 Å, 4 Li at 2.60 Å and 6 Si at 3.00 Å", "Ru": "4 Ta at 2.60 Å, 4 Si at 2.60 Å and 6 Li at 3.00 Å", "Si": "4 Ru at 2.60 Å, 4 Li at 2.60 Å and 6 Ta at 3.00 Å"}, "lowest_mixture_of_other_formulas": [{"formula": "Li2RuSi", "space_group": "P4/nmm", "share_of_atoms": 0.474, "formation_energy_eV_per_atom": -0.466, "structure_is_from": "our own calculations"}, {"formula": "Ta5Si3", "space_group": "I4/mcm", "share_of_atoms": 0.21, "formation_energy_eV_per_atom": -0.669, "structure_is_from": "the Materials Project"}, {"formula": "LiTa5Ru6", "space_group": "Immm", "share_of_atoms": 0.158, "formation_energy_eV_per_atom": -0.423, "structure_is_from": "Alexandria"}, {"formula": "TaRuSi", "space_group": "Pnma", "share_of_atoms": 0.158, "formation_energy_eV_per_atom": -0.709, "structure_is_by_analogy": true}], "energy_above_that_mixture_meV_per_atom": -3}, "notes_on_the_results": {"notes": ["No moments survive from a start with parallel spins.", "The band gap is indirect, from L to X. The least direct gap lies at a point near k = (0.87, 0.47, 0). Here k is in the reciprocal axes of the conventional cell."]}, "run_times": {"relaxation_and_ground_state": ["The learned potential PET-MAD, first guess at the structure, which DFT may not use (4 atoms): 14 s on 4 vCPUs (AMD EPYC).", "r²SCAN single point, 3 runs (4 atoms): from 4 s (6×6×6 k-mesh) to 7 s (6×6×6 k-mesh, spin-polarised) on 4 vCPUs (Intel Xeon), summing to 17 s.", "r²SCAN relaxation (4 atoms, 7×7×7 k-mesh, 4 steps): 7 s on 4 vCPUs (Intel Xeon).", "r²SCAN single point with band energies, 3 runs (4 atoms, 432 k-points): from 4 s (bands at 33 k-points) to 7 s (bands at 85 k-points) on 4 vCPUs (Intel Xeon), summing to 16 s.", "r²SCAN+SOC single point with band energies (4 atoms, 6×6×6 k-mesh, bands at 10 k-points): 7 s on 4 vCPUs (Intel Xeon).", "Together these used 4.1 vCPU-minutes."]}}